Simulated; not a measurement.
{"formula": "MnPt2Cu5", "space_group": "Pbam", "property": "magnetic ground state among collinear orders", "method": {"name": "r²SCAN", "program": "dft", "known_error": "On metals of V to Ni other than oxides and halides in our tests, it told rightly whether a magnet has a net moment or is an antiferromagnet in 82 of 96, made strong magnets' net moments 14% too large on average, and gave moments to 13 of 22 that have no magnetic order. Its competing phases and elements may have used any of our builds. Put on one zero, their energies agreed within 0.13 meV per atom in nine of ten, but about one magnetic run in fifty ended in another state."}, "notes": ["The moments are spins alone, and a site's is that within a sphere whose radius is about 0.4 of its atom's shortest bond.", "A label such as Cu1 counts that element's sites, in the structure's order.", "The values with spin–orbit coupling rest on a further run, with no atom moved and the spins started along c. All the others leave it out.", "Plain r²SCAN's moments in the antiferromagnetic metals that we tested were about right where the measured ones are large, but 1 to 2 μB too high where those are about 2 μB or less. Plain r²SCAN also gives moments, small or large, to many metals that have no magnetic order."], "caution": "Some of these results are doubtful; see the notes after them.", "structure": {"cell": {"a": 5.267, "b": 10.522, "c": 3.713}, "sites": [["Mn", "2a", 0, 0, 0], ["Pt", "4h", 0.252, 0.1247, 0.5], ["Cu", "2c", 0, 0.5, 0], ["Cu", "4g", 0.0038, 0.2514, 0], ["Cu", "4h", 0.2469, 0.372, 0.5]], "relaxed_in": "r²SCAN", "starting_structure": "a calculated one from the Alexandria database"}, "values": {"magnetic_order": "antiferromagnetic", "kind_of_order_is_decided_in_this_method": true, "net_moment_μB_per_formula_unit": 0.0, "site_moments_μB": {"Mn": [3.98, -3.98], "Pt": [0.1, -0.1], "Cu1": [0.06, -0.06], "Cu2": [0.04, -0.04], "Cu3": [0.04, -0.04]}, "with_spin_orbit": {"sizes_of_spin_moments_μB": {"Mn": 3.96}}, "without_it_on_the_same_k_points": {"sizes_of_spin_moments_μB": {"Mn": 3.97}}, "list_of_orders": [{"order": "the ground state's order (spins opposed in none of the Mn–Mn pairs at 3.72 Å, none at 5.26 Å and all at 5.88 Å)", "energy_meV_per_magnetic_atom": -17.3}, {"order": "spins opposed in none of the Mn–Mn pairs at 3.72 Å, none at 5.26 Å and half at 5.88 Å", "energy_meV_per_magnetic_atom": -13.3}, {"order": "spins opposed in half of the Mn–Mn pairs at 3.72 Å, all at 5.26 Å and half at 5.88 Å", "energy_meV_per_magnetic_atom": -9.0}, {"order": "spins opposed in none of the Mn–Mn pairs at 3.72 Å, all at 5.26 Å and half at 5.88 Å", "energy_meV_per_magnetic_atom": -6.2}, {"order": "parallel spins", "energy_meV_per_magnetic_atom": 0}, {"order": "spins opposed in all of the Mn–Mn pairs at 3.72 Å, all at 5.26 Å and half at 5.88 Å", "energy_meV_per_magnetic_atom": 2.2}]}, "ground_state": {"method": "r²SCAN", "program": "dft", "energy_above_hull_meV_per_atom": 22}, "notes_on_the_results": {"notes": ["By their coarse meshes of k-points, the list's energies can be several meV off.", "Spins are parallel out to 5.27 Å, and opposed in all of the Mn–Mn pairs at 5.88 Å and in none at 6.44 Å. The spins form alternating (010) layers, 5.3 Å apart.", "This is the lowest state found from nine collinear starts. The list's distances and energies, per Mn, are from rougher runs with fewer k-points, on the structure relaxed from parallel spins. With the two compared states relaxed and with the full k-points, this state lies 24 meV per Mn below parallel spins. The list leaves out further states, from +23 up."]}}